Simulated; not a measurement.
{"material": "amorphous SiO₂/largely crystalline HfO₂ with an oxide layer of Ca", "family": "dipole layers between amorphous silica and largely crystalline hafnia", "design": {"dopant": "Ca", "codopant": null, "share": 50}, "added_cations_1e14_per_cm2": {"Ca": 7.26}, "method": "Learned potentials made this structure. NEP89 quenched the two films, and PET-MAD relaxed them, and then, with every mass set to 25 u, melted the middle of the stack at 5000 K, held it at 3200 K for 4.5 ps, cooled it to 1400 K in 9 ps and then to 100 K, and relaxed it. r²SCAN at 500 eV (PAW, Γ point, dipole correction) then relaxed it for up to 12 steps, towards 0.12 eV/Å. Atoms tagged 0 stayed where the potentials put them, and those tagged 2 moved as one body. The undoped stacks' and crystalline oxides' values were calculated beforehand in the DFT code, with the same PAW files. A threshold shift is the vacuum step of a blank, which is the same stack with a layer of HfO₂, less this stack's.", "check_against_measurements": "This method missed its check: for six elements, differences between mean shifts were 0.32 V off, where 0.25 was allowed and predicting no change gives 0.44. That supports a large change's direction, and not its size. The other quantities are unchecked. No measured shift was compared for Ca.", "limits": "There is no silicon channel, gate metal or fixed charge, and the layer was put at the interface by hand. The potentials have no explicit long-range electrostatics. PET-MAD's energies favour large dipoles more than r²SCAN's do, so it probably exaggerates differences between layers. The slab's free faces can set its gap. The melt's height is fixed by an assumed volume for each oxide, which the added thickness mostly repeats.", "note": "This is one small glass. Its step scatters from glass to glass by 0.6 to 1.2 V, depending on the layer, so only the mean of many is a prediction. A state's shares are as the DFT code divides it among the atoms, and another division would give other shares.", "zero_of_the_shifts": "The blank only adds HfO₂ to HfO₂, which should shift nothing, yet its vacuum step lies 0.26 ± 0.05 V from that of the stack with no layer, for an unknown cause. So the zero of these shifts is unsure by about that much, and those from the blank were mostly more negative than the measured ones.", "threshold_shift_of_all_cells_V": {"mean": -0.842, "standard_error": 0.079, "cells": 128, "mean_from_the_stack_with_no_layer": -0.578}, "r2SCAN": {"vacuum_step_hafnia_less_silica_eV": -0.478, "slab_gap_eV": 4.137, "highest_filled_state_shares": {"O": 0.94, "Si": 0.01, "Hf": 0.04, "Ca": 0.01}, "lowest_empty_state_shares": {"O": 0.65, "Si": 0.15, "Hf": 0.1, "Ca": 0.1}, "threshold_shift_V": -0.667, "largest_force_left_eV_per_angstrom": 0.186, "dopants": {"Ca": {"effective_coordination_number": 4.95, "oxygen_bond_angstrom": 2.358, "share_of_its_oxygens_on_Si": 0.44, "share_of_its_oxygens_on_Hf": 0.72}}, "Si_O_Si_bridges": 42, "oxygens_on_one_Si": 12, "O_O_bonds": 0}, "structure_from_the_learned_potentials": {"cell_angstrom": [10.5, 10.5, 29.0], "elements": "O O O O O O O O O Si O O Si Si O Si Si Si O O O O O O O Si O O O O O Si O O O O O O O O O O Si Si Si O Si O O O Si O O O Si Si O O Si Si Si O Si O Si Si O O Si O Si Si O Hf O O Hf Hf Hf O O Hf Hf O O O O Hf O O O O Hf Hf Hf Hf Hf O O O O Hf Hf O O O Hf O Hf O O O Hf Hf O O Hf O O Hf O Hf O O O Hf Hf O O O O O O Hf O O O O O O O O O O Ca O Ca Ca O O Ca Ca O O O O O Ca Ca Ca", "tags": "0110111011010100010100100010011100100001110011011111110100010000010011112111221212211112112211111122211222221222112122222212122111112212221211111111111111111111", "positions_angstrom": [[2.528, 2.356, 7.972], [9.853, 7.25, 14.852], [0.616, 2.457, 12.891], [9.384, 2.866, 5.699], [4.863, 2.163, 10.93], [9.77, 6.111, 12.345], [8.707, 1.487, 12.866], [5.701, 1.542, 8.357], [2.439, 0.735, 11.902], [2.424, 8.566, 9.739], [9.777, 0.232, 5.968], [9.843, 8.117, 10.499], [1.121, 2.605, 8.746], [10.145, 1.436, 13.718], [4.651, 5.591, 5.429], [5.046, 5.304, 8.583], [5.757, 1.38, 6.744], [10.166, 9.594, 9.861], [10.267, 6.33, 7.784], [9.909, 1.98, 15.208], [6.161, 8.542, 8.086], [0.676, 4.146, 8.589], [2.776, 7.949, 11.162], [8.3, 8.687, 6.417], [2.06, 7.514, 8.57], [2.782, 2.344, 6.353], [9.158, 4.902, 14.545], [6.246, 7.569, 5.644], [6.214, 5.723, 7.551], [9.528, 0.284, 10.727], [1.26, 9.708, 9.733], [9.158, 6.775, 11.019], [2.756, 3.814, 5.665], [6.211, 10.37, 6.27], [7.465, 9.902, 12.009], [10.495, 1.789, 7.904], [9.468, 9.701, 8.423], [2.093, 6.323, 6.26], [4.251, 1.66, 6.131], [3.806, 9.184, 9.084], [1.176, 2.373, 10.312], [5.711, 8.809, 10.652], [6.706, 8.83, 6.59], [8.045, 3.649, 6.285], [10.252, 5.96, 13.929], [2.653, 8.744, 13.914], [3.29, 5.213, 6.248], [5.728, 8.119, 13.096], [2.921, 3.352, 12.156], [4.83, 6.646, 9.476], [1.735, 9.868, 14.659], [5.718, 4.01, 9.397], [7.325, 1.812, 10.514], [7.619, 7.149, 11.51], [1.117, 7.121, 7.298], [8.193, 0.777, 11.493], [1.428, 1.684, 5.704], [7.371, 4.934, 5.457], [9.78, 4.975, 8.55], [4.479, 2.852, 12.389], [6.162, 5.963, 5.946], [6.855, 2.518, 6.309], [9.676, 9.382, 6.852], [8.59, 4.231, 7.725], [10.389, 1.69, 6.272], [5.117, 8.259, 9.263], [3.717, 4.89, 7.778], [0.492, 8.458, 6.607], [6.705, 8.477, 11.876], [9.14, 5.533, 9.958], [5.927, 2.389, 9.747], [1.802, 2.154, 11.806], [3.512, 9.131, 23.571], [5.24, 4.677, 15.619], [7.858, 4.827, 17.08], [3.737, 2.804, 19.416], [1.763, 2.73, 23.141], [1.763, 7.98, 23.138], [8.373, 6.459, 16.017], [7.014, 6.69, 23.507], [3.502, 0.198, 19.909], [3.512, 5.316, 22.04], [5.263, 7.979, 23.139], [1.976, 0.46, 17.797], [6.832, 2.555, 18.841], [6.985, 7.916, 16.37], [7.021, 5.591, 19.837], [0.016, 0.066, 22.04], [1.988, 5.762, 17.638], [1.324, 5.732, 13.975], [0.01, 3.881, 23.564], [5.261, 9.446, 21.751], [1.865, 1.554, 19.43], [5.314, 1.513, 19.417], [5.277, 6.439, 19.33], [1.598, 6.572, 19.396], [5.37, 7.958, 15.152], [5.617, 10.019, 15.112], [0.014, 6.692, 23.507], [3.514, 1.441, 23.513], [1.763, 4.195, 21.749], [3.419, 9.491, 18.084], [4.734, 1.214, 15.387], [8.765, 9.45, 21.747], [1.765, 1.468, 21.559], [8.766, 6.721, 21.553], [8.763, 2.728, 23.134], [0.014, 9.133, 23.565], [8.6, 1.51, 19.388], [7.01, 3.879, 23.56], [5.259, 1.467, 21.553], [7.014, 1.44, 23.504], [8.761, 5.144, 18.863], [3.181, 4.175, 18.018], [5.263, 6.718, 21.555], [8.632, 0.456, 17.712], [5.261, 2.729, 23.134], [8.762, 4.198, 21.746], [8.768, 1.47, 21.551], [0.012, 5.315, 22.039], [1.765, 6.717, 21.556], [7.013, 0.063, 22.038], [0.038, 0.591, 19.827], [3.513, 3.882, 23.566], [4.983, 5.312, 17.583], [7.012, 5.315, 22.039], [3.513, 0.064, 22.044], [0.032, 5.489, 19.923], [4.905, 0.545, 17.618], [9.354, 6.809, 17.805], [3.446, 5.63, 19.83], [5.057, 8.299, 18.918], [1.766, 9.444, 21.747], [8.764, 7.982, 23.135], [6.933, 0.204, 19.921], [3.512, 6.69, 23.511], [0.013, 1.44, 23.51], [5.26, 4.196, 21.744], [3.56, 3.398, 16.197], [7.013, 9.131, 23.564], [9.33, 3.225, 18.706], [1.509, 3.077, 18.192], [6.649, 5.932, 14.847], [1.808, 8.409, 18.803], [2.042, 7.122, 15.727], [4.674, 1.62, 13.423], [1.458, 2.235, 16.099], [6.789, 9.61, 17.787], [5.302, 4.149, 12.918], [2.741, 0.643, 15.106], [3.084, 6.291, 12.735], [3.903, 9.818, 12.323], [6.074, 2.8, 15.573], [0.435, 0.003, 13.824], [3.941, 8.394, 16.523], [1.144, 9.188, 15.996], [4.098, 6.225, 14.873], [8.183, 2.669, 16.5], [0.018, 9.603, 17.809], [7.433, 4.882, 13.01]]}, "structure_after_r2SCAN": {"cell_angstrom": [10.5, 10.5, 29.0], "elements": "O O O O O O O O O Si O O Si Si O Si Si Si O O O O O O O Si O O O O O Si O O O O O O O O O O Si Si Si O Si O O O Si O O O Si Si O O Si Si Si O Si O Si Si O O Si O Si Si O Hf O O Hf Hf Hf O O Hf Hf O O O O Hf O O O O Hf Hf Hf Hf Hf O O O O Hf Hf O O O Hf O Hf O O O Hf Hf O O Hf O O Hf O Hf O O O Hf Hf O O O O O O Hf O O O O O O O O O O Ca O Ca Ca O O Ca Ca O O O O O Ca Ca Ca", "tags": "0110111011010100010100100010011100100001110011011111110100010000010011112111221212211112112211111122211222221222112122222212122111112212221211111111111111111111", "positions_angstrom": [[2.528, 2.356, 7.972], [9.72, 7.421, 14.744], [0.542, 2.623, 12.895], [9.384, 2.866, 5.699], [4.731, 2.179, 10.802], [9.675, 6.068, 12.374], [8.671, 1.599, 12.81], [5.701, 1.542, 8.357], [2.39, 0.872, 12.021], [2.392, 8.499, 9.794], [9.777, 0.232, 5.968], [9.761, 8.139, 10.54], [1.121, 2.605, 8.746], [10.068, 1.573, 13.698], [4.651, 5.591, 5.429], [5.046, 5.304, 8.583], [5.757, 1.38, 6.744], [10.135, 9.597, 9.884], [10.267, 6.33, 7.784], [9.81, 2.103, 15.184], [6.161, 8.542, 8.086], [0.676, 4.146, 8.589], [2.736, 7.864, 11.21], [8.3, 8.687, 6.417], [2.06, 7.514, 8.57], [2.782, 2.344, 6.353], [8.976, 5.033, 14.671], [6.246, 7.569, 5.644], [6.214, 5.723, 7.551], [9.525, 0.354, 10.682], [1.24, 9.657, 9.812], [9.094, 6.778, 11.054], [2.756, 3.814, 5.665], [6.211, 10.37, 6.27], [7.519, 9.966, 11.969], [10.495, 1.789, 7.904], [9.468, 9.701, 8.423], [2.093, 6.323, 6.26], [4.251, 1.66, 6.131], [3.775, 9.172, 9.178], [1.121, 2.345, 10.301], [5.769, 8.859, 10.592], [6.706, 8.83, 6.59], [8.045, 3.649, 6.285], [10.11, 6.018, 13.986], [2.75, 9.173, 13.947], [3.29, 5.213, 6.248], [5.643, 8.469, 13.064], [2.797, 3.51, 12.024], [4.828, 6.654, 9.468], [1.785, 10.293, 14.626], [5.728, 4.02, 9.364], [7.273, 1.861, 10.51], [7.562, 7.199, 11.582], [1.117, 7.121, 7.298], [8.192, 0.852, 11.452], [1.428, 1.684, 5.704], [7.371, 4.934, 5.457], [9.78, 4.975, 8.55], [4.391, 3.054, 12.17], [6.162, 5.963, 5.946], [6.855, 2.518, 6.309], [9.676, 9.382, 6.852], [8.59, 4.231, 7.725], [10.389, 1.69, 6.272], [5.114, 8.262, 9.262], [3.717, 4.89, 7.778], [0.492, 8.458, 6.607], [6.696, 8.587, 11.874], [9.122, 5.566, 9.949], [5.896, 2.411, 9.72], [1.714, 2.256, 11.814], [2.905, 9.749, 23.415], [5.239, 5.152, 15.916], [7.152, 5.335, 16.943], [3.168, 3.408, 19.356], [1.156, 3.348, 22.984], [1.156, 8.598, 22.982], [8.076, 6.871, 15.881], [6.408, 7.308, 23.351], [2.886, 0.807, 19.713], [2.905, 5.934, 21.884], [4.656, 8.597, 22.983], [1.456, 1.15, 17.583], [6.257, 3.241, 18.944], [6.716, 8.324, 16.255], [6.445, 6.255, 19.71], [-0.591, 0.684, 21.884], [1.525, 6.359, 17.488], [1.18, 5.729, 14.079], [-0.596, 4.499, 23.408], [4.655, 10.064, 21.595], [1.312, 2.192, 19.248], [4.74, 2.083, 19.285], [4.685, 7.152, 19.295], [0.97, 7.166, 19.196], [5.077, 8.374, 15.07], [5.453, 10.474, 15.183], [-0.593, 7.31, 23.351], [2.907, 2.059, 23.357], [1.156, 4.813, 21.593], [2.815, 10.044, 17.808], [4.614, 1.704, 15.331], [8.158, 10.068, 21.591], [1.158, 2.086, 21.403], [8.159, 7.339, 21.397], [8.156, 3.346, 22.977], [-0.593, 9.751, 23.409], [7.997, 2.06, 19.224], [6.403, 4.497, 23.404], [4.653, 2.085, 21.397], [6.407, 2.058, 23.348], [8.153, 5.606, 18.795], [2.754, 4.799, 17.959], [4.656, 7.336, 21.399], [8.043, 1.062, 17.514], [4.654, 3.347, 22.978], [8.155, 4.816, 21.59], [8.162, 2.088, 21.395], [-0.595, 5.933, 21.882], [1.158, 7.335, 21.399], [6.406, 0.681, 21.882], [-0.539, 1.21, 19.62], [2.906, 4.5, 23.41], [4.526, 5.952, 17.654], [6.405, 5.933, 21.882], [2.906, 0.682, 21.888], [-0.563, 6.021, 19.79], [4.407, 1.129, 17.458], [8.931, 7.102, 17.676], [2.837, 6.273, 19.702], [4.45, 8.995, 18.858], [1.159, 10.062, 21.591], [8.157, 8.6, 22.979], [6.352, 0.774, 19.742], [2.906, 7.308, 23.354], [-0.594, 2.058, 23.354], [4.654, 4.814, 21.588], [3.461, 3.924, 16.253], [6.406, 9.749, 23.408], [8.792, 3.746, 18.469], [1.063, 3.71, 17.936], [6.47, 6.295, 14.65], [1.222, 9.021, 18.657], [1.902, 7.467, 15.55], [4.665, 2.006, 13.344], [1.344, 2.887, 15.852], [6.214, 10.129, 17.574], [5.12, 4.476, 12.373], [2.619, 1.169, 15.027], [3.094, 5.979, 12.735], [3.847, 9.871, 12.117], [5.96, 3.294, 15.445], [0.376, 0.157, 13.805], [3.731, 8.808, 16.48], [1.274, 9.645, 16.044], [3.98, 6.536, 14.866], [8.134, 3.217, 16.234], [-0.419, 10.412, 17.451], [7.188, 5.018, 13.027]]}, "run_times": ["melt and quench of 2 cells with the learned potential PET-MAD, 64 runs (160 atoms): 2,224 to 5,007 s each on 4 vCPUs (AMD EPYC, Intel Xeon).", "r²SCAN relaxation, 128 runs (160 atoms): 94 to 841 s each on 16 vCPUs (AMD EPYC, Intel Xeon).", "HSE06 single point, 4 runs (160 atoms): 440 to 697 s each on 16 vCPUs (AMD EPYC, Intel Xeon)."]}